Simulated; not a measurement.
{"formula": "Sr2P4O12·6H2O", "space_group": "P-1", "property": "refractive index and optical absorption", "method": {"name": "r²SCAN by independent particles, moved to HSE06's gap, without excitons, local fields, phonons or spin–orbit coupling", "program": "dft", "known_error": "In our tests on 54 crystals with direct gaps over 1.2 eV, it missed the refractive index measured below the gap by 3% on average, while Abbe numbers were about a quarter too high, and absorption near the edge was often only half the measured."}, "notes": ["The onsets share the error of HSE06's gap. In our tests on 19 crystals other than halides to which it gave over 6 eV, HSE06 missed the measured gap, mostly an edge of absorption, by 0.65 eV on average, and was usually too narrow.", "The remaining notes are on the crystal's structure and ground state.", "The gap in r²SCAN is typically 20 to 30% too narrow, by our tests."], "caution": "The crystal's structure or ground state is in some doubt; see the notes after the results.", "values": {"refractive_index_at_long_wavelengths": 1.54, "electronic_permittivity": 2.36, "refractive_index_at_589_nm": 1.55, "refractive_index_at_589_nm_by_polarisation": {"nearly perpendicular to the bc plane": 1.54, "at 8° from c": 1.54, "at 15° from b": 1.56}, "birefringence_at_long_wavelengths": 0.027, "birefringence_at_589_nm": 0.028, "abbe_number": 85, "onset_of_direct_absorption_at_1_per_μm_eV": 7.91, "onset_above_band_gap_eV": 0.52, "onset_of_direct_absorption_at_10_per_μm_eV": 9.18, "direct_absorption_at_589_nm_per_μm": 0, "efficiency_of_an_ideal_solar_cell_0.5_μm_thick_by_direct_absorption_percent": 0.0}, "structure": {"cell": {"a": 6.617, "b": 7.335, "c": 8.576, "alpha": 102.08, "beta": 109.91, "gamma": 95.35}, "sites": [["Sr", "2i", 0.096, 0.254, 0.1912], ["H", "2i", 0.2306, 0.5108, 0.7407], ["H", "2i", 0.2517, 0.4665, 0.9129], ["H", "2i", 0.2823, 0.1442, 0.8972], ["H", "2i", 0.341, 0.3264, 0.5717], ["H", "2i", 0.3433, 0.5317, 0.5556], ["H", "2i", 0.4772, 0.2959, 0.0415], ["P", "2i", 0.2593, 0.8035, 0.2609], ["P", "2i", 0.3434, 0.9076, 0.6263], ["O", "2i", 0.1393, 0.8973, 0.1275], ["O", "2i", 0.1949, 0.9171, 0.7228], ["O", "2i", 0.2016, 0.8872, 0.4274], ["O", "2i", 0.2442, 0.4127, 0.5332], ["O", "2i", 0.2356, 0.595, 0.2239], ["O", "2i", 0.2425, 0.5714, 0.8575], ["O", "2i", 0.3177, 0.2592, 0.9896], ["O", "2i", 0.4813, 0.1192, 0.6756], ["O", "2i", 0.4946, 0.7677, 0.6385]], "relaxed_in": "r²SCAN", "starting_structure": "a calculated one from the Materials Project"}, "ground_state": {"method": "r²SCAN", "program": "dft", "energy_above_hull_meV_per_atom": 25, "magnetic_order": "none"}, "notes_on_the_results": {"notes": ["Every transition is moved up by 1.21 eV, which makes the least direct gap 7.46 eV, as in HSE06. The band gap in HSE06 is 7.39 eV, and without phonons nothing is absorbed between the two.", "The transition across r²SCAN's least direct gap, at Γ, is forbidden or nearly so: its Kane energy 2|p|²/m is under 0.01 eV. The first transition at that point whose mean Kane energy is 1 eV or more lies 0.82 eV higher.", "Direct absorption that is under 1 per μm, but can still matter in a thick piece, begins at the least direct gap of 7.46 eV.", "Some polarisation reaches 1 per μm at 7.75 eV, and at 8.09 eV all of them do, a spread of 0.34 eV. The first polarisation lies at 18° from c and the last at 25° from b, 68° apart.", "Up to 14 eV, the mean ε₂, smoothed, has a peak of 2.7 at 11.2 eV.", "The remaining notes are on the crystal's structure and ground state.", "The crystal lies 25 meV per atom above another structure of this formula, one built by analogy with a form of CaH₆P₂O₉, in space group P-1 too but with its atoms arranged differently."]}, "run_times": {"this_property": ["HSE06 single point with band energies (36 atoms, 18 k-points, bands at 6 k-points): 27 s on 16 vCPUs (AMD EPYC).", "r²SCAN single point with independent-particle optics, 2 runs (36 atoms, 48 k-points): 19 s (1 k-point for the optics, 75 empty bands) and 5.8 min (106 empty bands) on 16 vCPUs.", "Together these used 1.7 vCPU-hours."]}}